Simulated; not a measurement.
{"formula": "Ni3PdSi4", "space_group": "P2_1/m", "property": "surface energy and work function", "of": {"face": "(0 1 2)", "termination": "4 Si, with Ni3Pd at 0.79 Å beneath it as cut"}, "method": {"name": "r²SCAN on a slab", "program": "dft", "known_error": "In our r²SCAN tests, work functions were 0.2 eV too low on average and up to 0.7 (37 faces of 16 crystals), and five elements' mean surface energies within 21% of measurement; compounds' are untested."}, "notes": ["The slab has no spin, so any moment that Ni would take up at the face is left out.", "The surface stress is rough: in our test on one face of a metal, it went from 0.8 to 1.9 N/m with the mesh and the thickness.", "The cut breaks 17.2 Ni–Si (2.30 to 2.45 Å), 5.7 Pd–Si (2.43 to 2.52 Å), 2.9 Ni–Ni (2.66 to 2.84 Å), 2.9 Ni–Pd (2.77 Å) and 2.9 Si–Si (2.62 Å) bonds per nm², for the two new faces together.", "The slab is bare and stoichiometric. A learned potential (PET-OMat) chose its cut and starting positions, from which r²SCAN relaxed it. A reconstruction may have been missed, and no other thickness was tried."], "structure": {"cell": {"a": 5.247, "b": 3.362, "c": 11.474, "beta": 90.28}, "sites": [["Ni", "2e", 0.0026, 0.25, 0.3509], ["Ni", "2e", 0.5063, 0.25, 0.4103], ["Ni", "2e", 0.5079, 0.25, 0.9006], ["Pd", "2e", 0.0063, 0.25, 0.8412], ["Si", "2e", 0.1786, 0.25, 0.5395], ["Si", "2e", 0.2023, 0.25, 0.0392], ["Si", "2e", 0.6615, 0.25, 0.2203], ["Si", "2e", 0.6766, 0.25, 0.6979]], "relaxed_in": "r²SCAN", "starting_structure": "an ordered model of a disordered alloy, made by putting other elements into a structure from the Materials Project or the Crystallography Open Database and relaxing it with the learned potential PET-OMat", "slab": {"atoms": 64, "thickness_A": 11.6, "surface_cell": {"a": 5.25, "b": 13.3, "gamma": 90.2}}}, "values": {"surface_energy_J_per_m2": 1.54, "work_function_eV": 4.78, "tensile_surface_stress_averaged_over_directions_N_per_m": -0.4, "outer_atoms_move_out_from_slab_middle_A": {"Si": {"least": -0.25, "greatest": -0.13}}}, "ground_state": {"method": "r²SCAN", "program": "dft", "energy_above_hull_meV_per_atom": 32, "magnetic_order": "none"}, "run_times": {"this_property": ["The learned potential PET-OMat, first guess at the structure, which DFT may not use (16 atoms): 9 s on 4 vCPUs (Intel Xeon).", "The learned potential PET-OMat, screening and relaxations of candidate slabs, 3 runs (at most 112 atoms): from 45 s (1 face) to 3.4 min (15 faces) on 16 vCPUs, summing to 5.2 min.", "r²SCAN relaxation in a fixed cell, 4 runs (cell with vacuum): from 51 s (32 atoms, 42 k-points, 6 steps) to 3.9 min (64 atoms, 24 k-points, 7 steps) on 16 vCPUs, summing to 7.0 min.", "r²SCAN single point, 8 runs: from 29 s (16 atoms, 1,105 k-points) to 1.8 min (64 atoms, 45 k-points, cell with vacuum) on 16 vCPUs (AMD EPYC), summing to 8.9 min.", "Together these used 5.7 vCPU-hours.", "These runs were for 4 cuts of its faces together."]}}